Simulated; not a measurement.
{"formula": "Ca4TiN4", "space_group": "P-1", "property": "lattice thermal conductivity", "of": {"temperature_K": 600}, "method": {"name": "the phonons' Boltzmann equation with three-phonon, four-phonon and isotope scattering, and wave-like tunnelling between branches, on forces from r²SCAN", "program": "The DFT code, phono3py 4.13 and FourPhonon 1.3, with our own scripts for the force constants", "known_error": "In our test of r²SCAN near 300 K on 7 crystals with such strongly damped phonons, it was typically a factor of 1.4 from the measured value, and mostly too low."}, "notes": ["The conductivity is a mean over directions, for the perfect lattice as it is at 0 K, whether or not that survives to this temperature.", "The force constants were fitted to the forces in 142 randomly displaced supercells, with Born charges found by perturbation theory with r²SCAN.", "The strongest bonds set the cubic forces' share, which says little of a loosely held atom.", "The carriers' medians are weighted by the heat that each mode carries, and that of the free path needn't be the product of the other two. These medians follow whichever modes still carry the heat, so more scattering can raise them.", "Branches are counted from the lowest at each wavevector.", "The phonons' mesh has 405 wavevectors, and a listed mode's share of the heat is that of all its equivalent wavevectors together. The modes nearest Γ also stand for the longer waves that the mesh misses, so their shares, and those of the lowest frequencies, depend on the mesh.", "Tunnelling between branches is in the conductivity, and is left out of the shares of the heat and of the medians.", "The grains' walls are taken to scatter every phonon. The values by axis within one grain have the bulk crystal's tunnelling.", "An element's sites are numbered in the order in which the structure lists them.", "Wavevectors q are in the reciprocal axes of the conventional cell.", "The remaining notes are on the crystal's structure and ground state.", "The gap in r²SCAN is typically 20 to 30% too narrow, by our tests."], "caution": "Some of these results are doubtful; see the notes after them.", "structure": {"cell": {"a": 5.972, "b": 6.009, "c": 8.957, "alpha": 71.69, "beta": 79.55, "gamma": 67.97}, "sites": [["Ca", "2i", 0.2287, 0.4204, 0.3231], ["Ca", "2i", 0.2358, 0.9543, 0.1063], ["Ca", "2i", 0.2611, 0.7703, 0.5189], ["Ca", "2i", 0.2706, 0.5191, 0.9274], ["Ti", "2i", 0.284, 0.1523, 0.7435], ["N", "2i", 0.0294, 0.2916, 0.8898], ["N", "2i", 0.1186, 0.1674, 0.5718], ["N", "2i", 0.482, 0.3649, 0.696], ["N", "2i", 0.487, 0.824, 0.8639]], "relaxed_in": "r²SCAN", "starting_structure": "a measured one from the Crystallography Open Database"}, "values": {"conductivity_W_per_m_K": 2.6, "conductivity_by_axis_W_per_m_K": {"a": 2.8, "b": 2.5, "c": 2.5}, "principal_conductivities_W_per_m_K": [2.4, 2.5, 3.0], "isotopically_pure_conductivity_W_per_m_K": 2.6, "conductivity_in_100_nm_grains_W_per_m_K": 2.3, "conductivity_by_axis_within_one_100_nm_grain_W_per_m_K": {"a": 2.4, "b": 2.2, "c": 2.3}, "frequency_below_which_heat_is_carried_in_100_nm_grains_cm-1": {"50%": 85, "90%": 283}, "percent_of_heat_by_the_lowest_three_branches_in_100_nm_grains": 59, "lattice_thermal_diffusivity_mm2_per_s": 1.1, "isochoric_heat_capacity_MJ_per_m3_K": 2.49, "heat_carriers": {"median_free_path_nm": 10, "median_speed_km_per_s": 3.8, "median_lifetime_ps": 2.7, "percent_of_heat_capacity_that_carries_half_the_heat": 0.76}, "frequency_below_which_heat_is_carried_cm-1": {"50%": 74, "90%": 256}, "percent_of_heat_by_frequency_cm-1": {"0 to 50": 25, "50 to 100": 39, "100 to 150": 13, "150 to 200": 7, "200 to 250": 6, "250 to 300": 3, "300 to 350": 2, "350 to 400": 1, "400 to 450": 1, "over 450": 4}, "percent_of_heat_by_branch": {"1": 19, "2": 30, "3": 17, "4": 5, "5": 2, "6": 3, "7 to 54": 25}, "modes_that_carry_the_most_heat": [{"branch": 3, "at": "q = (1/9, 0, 0)", "equivalent_wavevectors": 2, "frequency_cm-1": 52, "speed_km_per_s": 7.7, "lifetime_ps": 10, "percent_of_heat": 4.0}, {"branch": 3, "at": "q = (0, 1/9, 0)", "equivalent_wavevectors": 2, "frequency_cm-1": 49, "speed_km_per_s": 7.0, "lifetime_ps": 7.5, "percent_of_heat": 2.4}, {"branch": 1, "at": "q = (1/9, 1/9, 0)", "equivalent_wavevectors": 2, "frequency_cm-1": 30, "speed_km_per_s": 4.0, "lifetime_ps": 22, "percent_of_heat": 2.3}, {"branch": 3, "at": "q = (0, 0, 1/5)", "equivalent_wavevectors": 2, "frequency_cm-1": 54, "speed_km_per_s": 6.9, "lifetime_ps": 6.1, "percent_of_heat": 2.2}, {"branch": 2, "at": "q = (0, 1/9, 0)", "equivalent_wavevectors": 2, "frequency_cm-1": 30, "speed_km_per_s": 4.4, "lifetime_ps": 15, "percent_of_heat": 1.9}, {"branch": 2, "at": "q = (1/9, 1/9, 0)", "equivalent_wavevectors": 2, "frequency_cm-1": 34, "speed_km_per_s": 4.3, "lifetime_ps": 14, "percent_of_heat": 1.8}, {"branch": 2, "at": "q = (1/9, 0, 1/5)", "equivalent_wavevectors": 2, "frequency_cm-1": 42, "speed_km_per_s": 4.2, "lifetime_ps": 14, "percent_of_heat": 1.6}, {"branch": 2, "at": "q = (1/9, 0, 0)", "equivalent_wavevectors": 2, "frequency_cm-1": 27, "speed_km_per_s": 4.1, "lifetime_ps": 13, "percent_of_heat": 1.4}], "heat_capacity_weighted_anharmonic_linewidth_percent_of_frequency": 4.4, "cubic_forces_at_classical_thermal_displacements_percent_of_harmonic": 20, "four_phonon_percent_of_heat_carrying_phonons_scattering": 13, "tunnelling_percent_of_conductivity": 29}, "ground_state": {"method": "r²SCAN", "program": "dft", "energy_above_hull_meV_per_atom": 0, "magnetic_order": "none"}, "notes_on_the_results": {"notes": ["The direction of the lowest principal value lies 27° from the normal to a and b.", "The conductivity would be 12% higher without four-phonon scattering, and 1% lower in the relaxation-time approximation.", "Our own correction for the longest sound waves, which phono3py's mesh samples poorly, gives 10% of the conductivity.", "Tunnelling isn't calculated again for the mean values without four-phonon scattering, with one isotope of each element and in grains, but is held at 0.77 W/(m K).", "By the fitted force constants, the lowest optical mode at Γ is 87 cm⁻¹, with 85% of its kinetic energy on Ca (54% on Ca1 and 25% on Ca3) and 14% on N (11% on N2); and the lowest mode of the waves that double the cell, at q = (0, 0, 1/2), is 57 cm⁻¹, with 73% of its kinetic energy on Ca (25% on Ca1 and 23% on Ca2), 17% on N and 10% on Ti.", "At 600 K its phonons are strongly damped. Heat then also shifts their frequencies, which is left out, and can change the value by a third or more.", "A separate calculation of its harmonic spectrum, by frozen waves, found no imaginary mode at its own wavevectors."]}, "run_times": {"this_property": ["Drawing of randomly displaced supercells: 4 s on 4 vCPUs (AMD EPYC).", "r²SCAN single point, 146 runs: from 9 s (54 atoms, 6 k-points) to 51 s (90 atoms, 6 k-points) on 16 vCPUs (AMD EPYC), summing to 51 min.", "r²SCAN DFPT permittivity and Born charges with their ground state (18 atoms, 60 k-points, further k-points of its own for the field's response): 24 s on 16 vCPUs (AMD EPYC).", "phono3py and FourPhonon, phonon Boltzmann transport with three-phonon scattering and randomly sampled four-phonon processes, after a fit of force constants to given forces (18 atoms, 405 three-phonon q-points): 13 min on 16 vCPUs (Intel Xeon).", "Together these used 17 vCPU-hours."]}}